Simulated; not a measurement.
{"formula": "Sr3MnN4", "space_group": "P1", "property": "magnetic moments under pressure", "method": {"name": "r²SCAN, from cells of slightly less and more volume with the shape and atoms relaxed, at 0 K", "program": "dft", "known_error": "In our tests of r²SCAN on three strongly magnetic metals, the net moment's fall with pressure was within 12% of the measured one in two of them, but three times too small in YFe₂, and in 29 crystals whose d ln m/d ln V was 1 or more, another meta-GGA found no magnetic order in half, and typically differed by a factor of two in the rest."}, "notes": ["The remaining notes are on the crystal's structure and ground state.", "r²SCAN can give a metal moments that are too large, or that the real one lacks, and can choose the wrong order."], "caution": "The crystal's structure or ground state is in some doubt; see the notes after the results.", "values": {"log_moment_slope_with_log_volume": 0.48, "hydrostatic_bulk_modulus_GPa": 70.7}, "structure": {"cell": {"a": 6.417, "b": 9.005, "c": 9.313, "alpha": 83.87, "beta": 80.85, "gamma": 88.02}, "sites": [["Sr", "1a", 0, 0, 0], ["Sr", "1a", 0.0079, 0.5265, 0.4703], ["Sr", "1a", 0.0705, 0.8985, 0.4165], ["Sr", "1a", 0.2266, 0.4798, 0.8479], ["Sr", "1a", 0.2604, 0.2518, 0.2458], ["Sr", "1a", 0.3564, 0.9056, 0.7235], ["Sr", "1a", 0.4639, 0.7052, 0.127], ["Sr", "1a", 0.5267, 0.2759, 0.5949], ["Sr", "1a", 0.6126, 0.9796, 0.3387], ["Sr", "1a", 0.7411, 0.3376, 0.8705], ["Sr", "1a", 0.7667, 0.3693, 0.2361], ["Sr", "1a", 0.8331, 0.7416, 0.7709], ["Mn", "1a", 0.0573, 0.1656, 0.5848], ["Mn", "1a", 0.4894, 0.0596, 0.0227], ["Mn", "1a", 0.5033, 0.6283, 0.5507], ["Mn", "1a", 0.9827, 0.6533, 0.0897], ["N", "1a", 0.0757, 0.3229, 0.6677], ["N", "1a", 0.1247, 0.5165, 0.1843], ["N", "1a", 0.1483, 0.7423, 0.9463], ["N", "1a", 0.2353, 0.6908, 0.5924], ["N", "1a", 0.3126, 0.1074, 0.4931], ["N", "1a", 0.3179, 0.9773, 0.1759], ["N", "1a", 0.361, 0.192, 0.9203], ["N", "1a", 0.5287, 0.5154, 0.4095], ["N", "1a", 0.58, 0.5184, 0.7035], ["N", "1a", 0.6027, 0.9222, 0.9285], ["N", "1a", 0.6729, 0.1575, 0.1023], ["N", "1a", 0.6773, 0.7751, 0.5307], ["N", "1a", 0.8033, 0.5568, 0.0105], ["N", "1a", 0.8655, 0.7803, 0.1954], ["N", "1a", 0.9076, 0.2005, 0.4338], ["N", "1a", 0.9765, 0.016, 0.6976]], "relaxed_in": "r²SCAN", "starting_structure": "a guess, made by putting other elements into a known structure and scaling its cell"}, "ground_state": {"method": "r²SCAN", "program": "dft", "energy_above_hull_meV_per_atom": 84, "magnetic_order": "ferromagnetic", "kind_of_order_is_decided_in_this_method": false}, "notes_on_the_results": {"notes": ["With 2% less and more volume (steps of 0.02 in ln V), and the shape and atoms relaxed, in the same magnetic order, the pressure changes by +1.51 and −1.32 GPa, which is a bulk modulus of 70.7 GPa. Each 1% of volume changes a by 0.58%, b by 0.15% and c by 0.32%, and the angles too.", "The integral of the spin density's size, which is 0.18 μB per atom, changes by −0.95% when squeezed and by +0.96% when stretched, so d ln m/d ln V is 0.48. The net moment doesn't change.", "The remaining notes are on the crystal's structure and ground state.", "The crystal's relaxation began in space group Pmn2_1 with 16 atoms in the primitive cell, and didn't keep that symmetry.", "The magnetic order is undecided, since an order that lay near or below parallel spins in rougher runs has no final run on this structure.", "Without a U, r²SCAN may turn an insulating nitride with moments into a metal: in our tests HSE06 opened a gap of over 0.3 eV in 12 of 40 such metals."]}, "run_times": {"this_property": ["r²SCAN relaxation in a fixed cell, 11 runs (64 atoms, 96 k-points, spin-polarised): from 2.0 h (5 steps) to 4.8 h (10 steps) on 16 vCPUs (AMD EPYC), summing to 38 h."]}}